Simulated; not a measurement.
{"formula": "Mo6PtGe", "space_group": "Pm-3", "property": "electric field gradients and quadrupole couplings", "method": {"name": "r²SCAN", "program": "dft", "known_error": "In our tests on 74 crystals, 83 quadrupole couplings of various elements lay typically 10% from the measured ones, and within 25% four times in five, though small ones can be far off."}, "notes": ["The gradients are for atoms at rest. Vzz is the tensor's principal value of largest size. A coupling is the size of eQVzz/h, for the isotope's tabulated quadrupole moment Q (Stone, IAEA, INDC(NDS)-0833, 2021).", "Spin–orbit coupling is left out, which can move the gradients at and beside Pt. In our tests it moved some heavy elements' by next to nothing, and Bi's in Bi₂Se₃ by over half."], "values": {"sites": {"Mo": {"Vzz_1e21_V_per_m2": -4.92, "asymmetry": 0.26, "Vzz_axis": "along ⟨100⟩", "isotope": "95Mo", "quadrupole_coupling_size_MHz": 2.62, "highest_NQR_line_MHz": 0.776}, "Pt": {"Vzz_1e21_V_per_m2": 0.0}, "Ge": {"Vzz_1e21_V_per_m2": 0.0}}}, "structure": {"cell": {"a": 4.962}, "sites": [["Mo", "6f", 0.2546, 0, 0.5], ["Pt", "1a", 0, 0, 0], ["Ge", "1b", 0.5, 0.5, 0.5]], "relaxed_in": "r²SCAN", "starting_structure": "a guess, made by putting other elements into another crystal's structure, and relaxing or resizing it with learned potentials"}, "ground_state": {"method": "r²SCAN", "program": "dft", "energy_above_hull_meV_per_atom": 9, "magnetic_order": "none"}, "notes_on_the_results": {"notes": ["By Löwdin's projections, Mo's d orbitals hold 5.31 electrons, and dxy + dx²−y² − (dxz + dyz)/2 − dz² is +0.01, with z along the axis of Vzz. These counts move charge from anions to cations, so they compare only between sites with like neighbours, and to about 0.03 electron. A positive imbalance makes Vzz more positive, but uneven p orbitals, which aren't counted, often outweigh it."]}, "run_times": {"this_property": ["r²SCAN single point with electric field gradients (8 atoms, 3,456 k-points): 11 s on 16 vCPUs (AMD EPYC).", "r²SCAN single point with electric field gradients (8 atoms, 1,458 k-points): 16 s on 4 vCPUs (AMD EPYC).", "r²SCAN single point (8 atoms, 686 k-points): 14 s on 4 vCPUs (AMD EPYC).", "Together these used 4.9 vCPU-minutes."]}}